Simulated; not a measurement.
{"formula": "Sr2Cu4SnSb3", "space_group": "P-4m2", "property": "plasma frequency and Fermi velocity", "method": {"name": "r²SCAN", "program": "The DFT code and BoltzTraP2 26.3.1", "known_error": "In our tests on 28 metals, its plasma frequencies missed the measured ones by 13% in the median and were mostly too high, most of all in the magnets Fe and FeSn, at 1.7 and 2.6 times the measured."}, "notes": ["BoltzTraP2 interpolated the bands from 3969 irreducible k-points. The sums over the Fermi surface are at 300 K, without spin–orbit coupling. The plasma frequency is Drude's, unscreened. All electrons are taken to have one mean free path λ, which isn't calculated. Correlations that make electrons heavier are left out."], "values": {"plasma_frequency_eV": 3.31, "rms_fermi_velocity_1e5_m_per_s": 5.17, "resistivity_times_mean_free_path_1e-16_ohm_m2": 25.6, "lowest_plasma_frequency_eV": 2.31, "highest_plasma_frequency_eV": 3.71, "resistivity_times_mean_free_path_along_best_axis_1e-16_ohm_m2": 21.2, "resistivity_times_mean_free_path_along_worst_axis_1e-16_ohm_m2": 43.8}, "structure": {"cell": {"a": 4.516, "c": 10.917}, "sites": [["Sr", "2g", 0, 0.5, 0.2373], ["Cu", "1a", 0, 0, 0], ["Cu", "1b", 0.5, 0.5, 0], ["Cu", "2g", 0, 0.5, 0.6355], ["Sn", "1c", 0.5, 0.5, 0.5], ["Sb", "1d", 0, 0, 0.5], ["Sb", "2g", 0, 0.5, 0.8711]], "relaxed_in": "r²SCAN", "starting_structure": "a calculated one from the Alexandria database"}, "ground_state": {"method": "r²SCAN", "program": "dft", "energy_above_hull_meV_per_atom": 14, "magnetic_order": "none"}, "notes_on_the_results": {"notes": ["The plasma frequency is 3.71 eV in the ab plane and 2.31 along c, with a root mean square of 3.31. On their own k-mesh, these sums have 0.35 states per eV and atom at the Fermi level.", "The resistivity times λ is 21.2 × 10⁻¹⁶ Ω m² in the ab plane and 43.8 along c, with a harmonic mean of 25.6."]}, "run_times": {"this_property": ["r²SCAN single point with band energies (10 atoms, 196 k-points, bands at 42 k-points): 23 s on 4 vCPUs (AMD EPYC).", "r²SCAN single point with band energies, 14 runs (10 atoms, 196 k-points): from 14 s (bands at 105 k-points) to 47 s (bands at 992 k-points) on 16 vCPUs (AMD EPYC), summing to 8.5 min.", "BoltzTraP2, band interpolation and Boltzmann transport, 5 runs (10 atoms, 6 bands): from 6 s (42 irreducible k-points) to 29 s (1,507 irreducible k-points) on 4 vCPUs (AMD EPYC), summing to 59 s.", "BoltzTraP2, band interpolation and Boltzmann transport (10 atoms, 6 bands, 3,969 irreducible k-points): 73 s on 32 vCPUs (Intel Xeon).", "Together these used 3.0 vCPU-hours."]}}